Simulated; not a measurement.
{"formula": "CsUBr6", "space_group": "R-3m", "property": "effective masses", "method": {"name": "r²SCAN+U without spin–orbit coupling or phonons, as the bare bands' conductivity masses, averaged over each edge's carriers at 300 K", "program": "The DFT code and BoltzTraP2 26.3.1", "known_error": "We have no test on magnets or on bands as narrow as its electrons', whose masses depend strongly on the functional and the U, and whose real carriers often hop as small polarons."}, "notes": ["A carrier's mass is the harmonic mean over directions.", "The distance to the next band is the least at one k-point, among the states within 0.1 eV of the edge.", "The masses are averaged over magnetic domains.", "The moments are held in their order, which a real crystal may have lost at 300 K. Another order, even of nearly the same energy, can halve or double a heavy mass.", "These masses can depend strongly on the U, and with the same U two codes differed by a quarter in one of our tests. Real carriers in such a crystal may hop as small polarons, which are left out.", "In reality an actinide's 5f bands are much changed by spin–orbit coupling and by correlation, which are left out, so the figures for any edge that is made of them are only a rough guide.", "The remaining notes are on the crystal's structure and ground state.", "The ground state's moments on uranium are the spins alone, without the orbital moments that spin–orbit coupling brings. The real moments on uranium, and their order, may be quite different, or they may vanish.", "In our tests on UO₂, CeO₂ and CeF₃, the gap in r²SCAN+U was about 1 to 3 eV too narrow (against the measured gaps in Chen and Kaltsoyannis, J. Phys. Chem. C 126, 11426, 2022; Lukens et al., Chemical Science, 2023; and Itoh et al., Journal of Luminescence, 2009).", "r²SCAN+U can choose the wrong magnetic order, or give one to a crystal that really has none."], "structure": {"cell": {"a": 10.651, "c": 9.67}, "sites": [["Cs", "3a", 0, 0, 0], ["U", "3b", 0, 0, 0.5], ["Br", "18h", 0.1184, 0.8816, 0.6627]], "relaxed_in": "r²SCAN+U (U = 1 eV on uranium)", "starting_structure": "a guess, made by putting other elements into another crystal's structure, and relaxing or resizing it with learned potentials"}, "values": {"electron_mass_mₑ": 5.1, "electron_masses_by_direction_mₑ": {"in the ab plane": 6.8, "along c": 3.4}, "electron_density_of_states_mass_mₑ": 9.4, "effective_density_of_conduction_states_at_300_K_per_cm3": 7.2e+20, "distance_to_the_next_conduction_band_of_its_spin_eV": 0.0, "hole_mass_mₑ": 1.5, "hole_masses_by_direction_mₑ": {"in the ab plane": 1.2, "along c": 3.0}, "hole_density_of_states_mass_mₑ": 1.6, "effective_density_of_valence_states_at_300_K_per_cm3": 5e+19, "distance_to_the_next_valence_band_of_its_spin_eV": 0.28}, "ground_state": {"method": "r²SCAN+U", "program": "dft", "energy_above_hull_meV_per_atom": 0, "magnetic_order": "antiferromagnetic"}, "notes_on_the_results": {"notes": ["The magnetic cell is twice as large as the crystal's primitive cell. That folds the bands, so the next band can be the same one, brought from another wavevector."]}, "run_times": {"this_property": ["r²SCAN+U single point with band energies, 5 runs (16 atoms, 72 k-points, spin-polarised): from 40 s (bands at 32 k-points) to 3.7 min (bands at 320 k-points) on 16 vCPUs (Intel Xeon), summing to 13 min.", "BoltzTraP2, band interpolation and Boltzmann transport (16 atoms, 14 bands, 474 irreducible k-points): 7 s on 4 vCPUs (AMD EPYC).", "Together these used 3.5 vCPU-hours."]}}